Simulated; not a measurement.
{"formula": "ZrTi2Cu2Zn2", "space_group": "C2/m", "property": "orbital make-up of the electronic states", "method": {"name": "r²SCAN, with Löwdin's projections of the states", "program": "our DFT code", "known_error": "In our tests on 61 crystals, our DFT code and VASP agreed within 0.05 eV on a centre and 1 point on a share nine times in ten, but another choice of orbitals often changes a share by 10 to 60% of itself, and typically moves a centre by 0.1 eV, or by 0.3 for an early metal's d and 0.7 for a metal's p."}, "notes": ["Our DFT code projects the states on free atoms' orbitals, made orthogonal by Löwdin's method, and our own script averages over energy, so counts and shares are approximate.", "A shell's centre is the mean energy of the middle 80% of its filled states, over all its element's atoms, and its marks are the means around their 10% and 90% points. Its count includes its share of the bonds, so a formally empty shell has one too.", "In our tests against measurement (in arXiv:1505.05245 and arXiv:2007.11150), r²SCAN put the d states of Zn and Cd 1.6 to 3.2 eV too high.", "Energies are from the Fermi level, and states are counted down to −12 eV, or −17 for Zr 4d, Ti 3d and Zn 3d. A shell may have gaps between its marks, so its centre is a mean and needn't be a level. Weight in a distant band can pull a mark far out, and the centre too.", "Densities of states are of both spins, and are converged to about 5%, except beside narrow peaks and in dips. Those at the Fermi level are averaged over about 0.1 eV, so beside a steep edge they take in its tail.", "The rest of the states lies in shells that aren't named, such as most elements' outer s, or in no orbital, as between the atoms. Most metals' empty p shells aren't projected on, so their neighbours' counts and shares take in part of that weight.", "The remaining notes are on the crystal's structure and ground state.", "r²SCAN can give a metal moments that are too large, or that the real one lacks, and can choose the wrong order."], "caution": "The crystal's structure or ground state is in some doubt; see the notes after the results.", "values": {"filled_shells": {"Zr 4d": {"electrons_per_atom": 3.6, "centre_eV": -1.79, "lower_mark_eV": -4.8, "upper_mark_eV": -0.3}, "Ti 3d": {"electrons_per_atom": 3.1, "centre_eV": -1.54, "lower_mark_eV": -4.4, "upper_mark_eV": -0.2}, "Cu 3d": {"electrons_per_atom": 9.7, "centre_eV": -3.57, "lower_mark_eV": -4.3, "upper_mark_eV": -2.6}, "Zn 3d": {"electrons_per_atom": 9.9, "centre_eV": -7.14, "lower_mark_eV": -7.3, "upper_mark_eV": -7.0}}, "states_at_the_fermi_level_per_eV_per_atom": 0.6, "mean_states_per_eV_per_atom_in_ranges_from_the_fermi_level": {"−1.5 to 0 eV": 0.79, "−0.3 to 0 eV": 0.75, "0 to 0.3 eV": 0.6, "0 to 1.5 eV": 0.73}, "shares_at_the_fermi_level_percent": {"Ti 3d": 50, "Zr 4d": 23, "Cu 3d": 6, "Zn 3d": 1, "the rest": 20}, "states_at_the_fermi_level_per_eV_per_atom_of_its_element": {"Zr 4d": 0.96, "Ti 3d": 1.05, "Cu 3d": 0.12, "Zn 3d": 0.015}}, "structure": {"cell": {"a": 9.024, "b": 4.247, "c": 5.629, "beta": 93.61}, "sites": [["Zr", "2a", 0, 0, 0], ["Ti", "4i", 0.3937, 0, 0.3102], ["Cu", "4i", 0.1262, 0, 0.4436], ["Zn", "4i", 0.3051, 0, 0.8107]], "relaxed_in": "r²SCAN", "starting_structure": "a calculated one from the Alexandria database"}, "ground_state": {"method": "r²SCAN", "program": "our DFT code", "energy_above_hull_meV_per_atom": 96, "magnetic_order": "antiferromagnetic", "kind_of_order_is_decided_in_this_method": false}, "notes_on_the_results": {"notes": ["Within 1.5 eV of the Fermi level the density of states, per eV and atom and averaged over about 0.1 eV, is highest (1.07) at +1.45 eV. Within 1.5 eV of the Fermi level it is lowest (0.55) at +0.35 eV.", "The remaining notes are on the crystal's structure and ground state.", "The magnetic order is undecided, since the lowest states are too close to rank with confidence."]}, "run_times": {"this_property": ["Our DFT code, r²SCAN single point with density of states (14 atoms, 252 k-points, 1,536-point k-mesh for the density of states, spin-polarised): 2.5 min on 16 vCPUs (Intel Xeon)."]}}